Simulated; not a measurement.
{"fragment": "Al(CH3)", "formula": "AlCH3", "face": "D0₂₃-ZrAl₃(110)", "about": "Part of a network of reactions for the thermal atomic layer deposition of ZrAl3 on itself. The slab was cut from the crystal at rev-vdW-DF2's lattice (a = 4.007, c = 17.296 Å), and is 8.6 Å thick, with its lowest 57% of atoms held and Al outermost. In rev-vdW-DF2 it had the lowest surface energy of 26 endings of 5 low-index faces that aren't polar, each in its smallest cell, at chemical potentials midway between those of the film's equilibria with its two neighbouring solids. In rev-vdW-DF2's tests of this slab with Cl, CO and an adatom, a finer k-mesh than the energies' moved an energy of adsorption by up to 0.03 eV (1.9%), a wider cell (where the site was the same) by 0.01 eV (0.7%), and more held layers by 0.05 eV (3.6%), where the percentages are of those energies' mean size. The film is taken to be this form of the crystal, though it may grow in another, or be amorphous.", "method": "Plane-wave PAW DFT. rev-vdW-DF2 made the structures and vibrations, from starts that learned potentials proposed, and r²SCAN+rVV10, optB88-vdW and RPBE are single points on those structures. optB88-vdW is close kin to rev-vdW-DF2, so their agreement shows little, and RPBE has no dispersion, so it binds large fragments too weakly. A star marks what is adsorbed. Each fragment is alone in its cell on a clean face, where a film that grows is crowded and rough. Energies are electronic, with no zero-point energy unless they say so. The slab is Al66Zr18, with its lowest 48 atoms held, in a cell of 1.47 nm² by 25 Å, with a dipole correction. Its k-mesh is 2×2 shifted for structures and 3×3 shifted for energies, which are extrapolated from a Gaussian smearing of 0.2 eV. Each energy had a search for lower electronic states. rev-vdW-DF2's also tested for a magnet, and the other methods have spin only where it found one. Free molecules and solids were relaxed in rev-vdW-DF2 too, in cells and meshes of their own, and each method has one cutoff for them and the slab. Atoms count as bonded within 1.22 times the sum of their covalent radii plus 0.1 Å, and hollows of different stacking aren't told apart. Wavenumbers are with the slab held still, so by the reduced mass the stretch of a bond to one of its atoms is too low, by up to about half where that atom is much the lighter.", "search": "The learned potential PET-MAD relaxed 40 starts, which were made by docking it at random sites. It then tried 16 changes to the lowest. Another learned potential relaxed 96 more starts. DFT relaxed 4 of the proposed structures.", "known_errors": ["Against 9 binding energies of H, O and small molecules on Ru, Rh and Ir, derived from measurements, the mean absolute error was 0.33 eV (29% of the mean size) in rev-vdW-DF2, 0.49 (43%) in r²SCAN+rVV10, 0.33 (29%) in optB88-vdW and 0.29 (25%) in RPBE. In rev-vdW-DF2, all of them were too strong. RPBE's error is mostly that of NH₃ and two alkanes, which it binds too weakly or not at all. In rev-vdW-DF2, 7 differences between them of over 0.2 eV (0.61 on average) were 25% off, and 100% had the right sign. So rev-vdW-DF2 missed our pass mark (0.2 eV and 25%, with differences under 50% off and 85% right in sign). Trends between faces are barely tested. No measured case had a halogen, a precursor or a large ligand, or was on Mo or a compound.", "In all 26 whole reactions that were checked against tabulated enthalpies (of metal halides, carbonyls and RuO₄), all four methods put the way from the gaseous precursor to the film too far uphill, by a mean 1.6 to 1.9 eV a molecule (47% to 57% of the mean size). Their spread doesn't show this error, and how it's shared among the steps is unknown.", "A random 75 early fragments were searched again, about three times as hard and from another seed. In rev-vdW-DF2 that found a state over 0.1 eV lower (3% of a mean formation energy) in 6 of them, by at most 0.8 eV. The larger ones among them had had about 50 to 65 starts on PET-MAD, where later ones have 112."], "formation_energy_eV": {"reaction": "Al(solid) + CH4(g) → Al(CH3)* + 0.5 H2(g)", "rev-vdW-DF2": 0.15, "r²SCAN+rVV10": 0.13, "optB88-vdW": 0.1, "RPBE": 0.35, "range": "0.25 eV, 137% of their mean size (0.05 eV without RPBE)", "signs": "agree"}, "in_rev-vdW-DF2": {"bonded": "Al to 5 Al", "bonds_to_the_slab_Å": {"Al1–Al(s)": [2.56, 2.69, 2.69, 3.05, 3.05]}, "own_bonds_Å": {"Al1–C2": 1.98, "C2–H3": 1.1, "C2–H4": 1.1, "C2–H5": 1.1}, "bader_charge_e": 0.16, "bader_charges_e": {"Al1": 0.84, "C2": -0.7, "H3": 0.01, "H4": 0.01, "H5": 0.0}, "work_function_eV": {"clean": 4.21, "with_it": 4.16}, "largest_move_of_a_slab_atom_Å": 0.47, "wavenumbers_cm-1": "62 68 86 100 175 199 605 642 645 1155 1394 1394 2932 3016 3022", "poses_and_their_eV_above_it_on_the_structures_mesh": [["Al to 5 Al", 0.0], ["Al to 4 Al and 1 Zr", 0.04]], "structure_Å": "Al1 0.00 0.00 0.99; C2 0.47 -0.47 2.86; H3 -0.03 0.22 3.55; H4 0.13 -1.50 3.09; H5 1.55 -0.42 3.03; Al(s) 0.16 -0.15 -1.56; Al(s) -2.48 0.43 0.05; Al(s) -0.47 2.48 0.05; Al(s) 0.70 -2.68 -0.28; Al(s) 2.70 -0.65 -0.28"}, "run_times": ["a search for a fragment's poses with the learned potential PET-MAD (89 atoms): 274 s on 16 vCPUs (Intel Xeon).", "relaxations with a learned potential, and not DFT (89 atoms): 12 s on one shared H100.", "rev-vdW-DF2 relaxation of a slab, 5 runs (84 to 89 atoms): 34 to 238 s each on 16 vCPUs (AMD EPYC, Intel Xeon).", "rev-vdW-DF2 single point on a slab, with a search for lower electronic states, 4 runs (84 to 89 atoms): 63 to 776 s each on 16 vCPUs (AMD EPYC, Intel Xeon).", "r²SCAN+rVV10 single point on a slab, with a search for lower electronic states, 2 runs (84 to 89 atoms): 99 to 193 s each on 16 vCPUs (AMD EPYC, Intel Xeon).", "optB88-vdW single point on a slab, with a search for lower electronic states, 2 runs (84 to 89 atoms): 47 to 56 s each on 16 vCPUs (AMD EPYC, Intel Xeon).", "RPBE single point on a slab, with a search for lower electronic states, 2 runs (84 to 89 atoms): 23 to 31 s each on 16 vCPUs (AMD EPYC).", "rev-vdW-DF2 force constants of an adsorbate by finite differences in the DFT code (89 atoms): 1,235 s on 16 vCPUs (Intel Xeon)."]}